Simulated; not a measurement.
{"material": "amorphous Fe₆₇Co₁₈B₈P₇", "nominal_atomic_percent": {"B": 8.0, "Co": 18.0, "Fe": 67.0, "P": 7.0}, "how_its_cells_were_made": "The learned potential PET-OMat-S 1.0 cooled 4 melts of about 100 atoms (starting temperature 2500 to 2600 K) at 68 to 72 K/ps, with its pressure corrected to DFT's, to 45% of their starting temperature, and then to 300 K in a few ps. VASP, in r²SCAN at one k-point, with collinear spin from a ferromagnetic start, then relaxed each glass's atoms and volume at 0 K. So fast a quench leaves more disorder than a real glass has, and the composition may really crystallise or unmix.", "cell": "Number 3 of 4. One cell's values scatter about the glass's.", "atoms_in_the_cell": {"B": 8, "Co": 17, "Fe": 65, "P": 7}, "structure": {"method": "A learned potential's quench, relaxed in r²SCAN by VASP.", "cubic_cell_side_angstrom": 10.298, "positions_angstrom": {"B": [[9.56, 3.34, 0.5], [2.47, 6.01, 6.96], [0.07, 4.94, 0.44], [5.39, 7.21, 9.85], [3.79, 2.18, 9.05], [9.09, 7.66, 1.15], [5.98, 8.07, 6.26], [5.72, 10.2, 1.62]], "Co": [[10.25, 4.02, 2.38], [7.21, 7.27, 8.64], [8.46, 0.62, 8.45], [8.44, 6.72, 2.87], [6.25, 5.62, 2.56], [1.3, 10.07, 0.6], [7.95, 7.52, 6.14], [6.98, 9.56, 4.97], [4.57, 9.73, 6.26], [5.25, 8.06, 1.7], [8.06, 3.4, 7.24], [5.93, 3.19, 6.22], [1.0, 6.24, 8.32], [0.21, 6.42, 1.71], [3.87, 3.03, 4.74], [5.98, 5.21, 10.03], [9.4, 9.87, 6.24]], "Fe": [[6.02, 9.29, 9.98], [7.14, 9.38, 7.43], [4.25, 4.29, 2.83], [2.11, 5.26, 2.4], [6.38, 3.17, 3.89], [9.97, 1.87, 7.21], [3.86, 3.76, 0.37], [6.22, 3.31, 1.38], [0.75, 7.23, 6.05], [10.27, 8.88, 2.31], [8.5, 2.42, 2.01], [4.28, 6.07, 1.05], [3.44, 8.06, 9.95], [6.3, 7.38, 4.28], [5.32, 3.55, 8.54], [0.7, 1.43, 2.65], [4.12, 7.04, 6.11], [3.97, 1.77, 6.98], [2.36, 8.15, 7.66], [9.32, 6.46, 9.67], [5.18, 1.46, 0.13], [1.2, 7.34, 3.7], [4.49, 1.68, 2.54], [0.56, 9.96, 8.59], [6.81, 0.96, 3.06], [9.04, 5.73, 7.06], [7.34, 0.81, 0.54], [3.95, 6.87, 3.43], [6.06, 1.19, 8.17], [9.56, 8.14, 7.86], [2.8, 8.61, 4.94], [9.2, 8.28, 4.42], [1.9, 0.03, 6.64], [3.86, 4.44, 6.65], [9.98, 1.5, 10.1], [3.76, 9.89, 1.13], [2.49, 5.48, 4.87], [7.5, 9.0, 2.3], [7.52, 1.33, 6.03], [0.73, 7.99, 10.11], [10.09, 3.94, 8.79], [2.9, 0.86, 4.56], [2.52, 3.96, 8.52], [1.87, 2.57, 6.35], [10.04, 5.49, 4.42], [9.28, 2.96, 4.71], [4.79, 9.53, 3.52], [3.96, 5.97, 8.65], [7.58, 5.2, 5.13], [1.41, 3.38, 4.19], [3.55, 10.28, 8.79], [2.72, 1.56, 0.5], [4.98, 8.26, 8.06], [2.42, 7.79, 1.74], [8.7, 9.11, 10.06], [1.71, 1.74, 8.61], [7.17, 7.07, 0.71], [5.18, 5.19, 4.81], [6.12, 5.82, 7.06], [2.02, 5.8, 0.03], [0.86, 4.61, 6.54], [7.68, 2.86, 9.66], [9.0, 0.47, 3.98], [8.29, 4.87, 0.86], [1.3, 3.4, 0.36]], "P": [[8.17, 4.42, 3.1], [7.75, 5.0, 8.81], [2.47, 2.95, 2.26], [9.22, 0.34, 1.62], [0.58, 1.13, 5.07], [2.15, 9.76, 2.87], [5.29, 1.2, 4.9]]}}, "density": {"method": "The volume that VASP's r²SCAN gave after the learned potential's quench.", "known_error": "Against 31 measured amorphous metals it was 3% high on average, and its root-mean-square error in a change was 9%.", "g_per_cm3": 7.5}}